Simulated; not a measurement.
{"material": "amorphous Si₅₃La₃₁Al₁₆ oxide", "family": "silicate glasses and oxynitrides", "design": {"base": "Si", "second": "La", "second_percent": 31, "third": "Al", "third_percent": 16, "fourth": null, "fourth_percent": 0, "nitrogen": 0}, "nominal_atomic_percent": {"Al": 5.79, "La": 11.21, "O": 63.83, "Si": 19.17}, "method": "One cell of this glass, which learned potentials quenched from the melt and DFT then relaxed. One cell's values scatter about the glass's. Springs kept the hot anions from pairing. So fast a quench leaves more disorder than a real glass has, and the composition may really crystallise or unmix. VASP then calculated the cells in r²SCAN+rVV10 at one k-point, without spin. A cell counts as relaxed if no force is over 0.15 eV/Å. A learned potential proposes how the ions follow a strain or a field, and directions in which it slides are pinned. That can leave one cell's modulus a fifth too high. The moduli are Voigt's averages, an upper bound. Neighbours are counted within 1.32 times the cation's usual distance to its three nearest anions, and their means are over the cations. The mean bond length averages each kind of bond's median. The formation energy is from the elements' crystals and molecules, whose runs had their own cutoff and k-meshes, with no correction. The electrons' responses are plain r²SCAN's. The spectrum is of independent electrons on a finer mesh, with the empty bands raised by HSE06's shift. Tauc's line is fitted where α is 30,000 to 200,000 per cm, and no gap is given where it ends well below the cells' lowest transitions. The index is at 633 nm, from ε∞ in a finite field, with that spectrum's dispersion.", "check_against_measurements": {"summary": "Against measurements on dense films and bulk glasses of oxides and oxynitrides, this method's mean error, and its root-mean-square error in a change, were: density 1% low and 5% (45 cases); Young's modulus 18% low and 21% (29 cases); index 1% high and 3% (34 cases); dielectric constant κ 3% low and 37% (76 cases); Tauc gap 13% low and 23% (31 cases, and 1 with no value). Over amorphous materials of all sorts, they were 1% high and 2% for 50 bond lengths, and 1% high and 13% for 53 coordination numbers. No formation energy or thermal conductivity was compared.", "properties": {"density": {"bar": "met", "least_change_taken_as_resolved": "12%"}, "Young's modulus": {"bar": "missed, with an error in a change of 21% (23% among films), against a bar of 11% and 64% for predicting no change", "least_change_taken_as_resolved": "26%"}, "refractive index": {"bar": "missed, with an error in a change of 4.1% among films, against a bar of 3.5% and 19% for predicting no change", "least_change_taken_as_resolved": "7%"}, "dielectric constant κ": {"bar": "missed, with an error in a change of 37% (45% among films), against a bar of 15% and 90% for predicting no change", "least_change_taken_as_resolved": "57%"}, "Tauc gap": {"bar": "missed, with an error in a change of 23%, against a bar of 9% and 39% for predicting no change", "least_change_taken_as_resolved": "26%"}, "mean bond length": {"bar": "missed, with an error in a change of 2.7% among films, against a bar of 2% and 22% for predicting no change", "least_change_taken_as_resolved": "4%"}, "mean coordination number": {"bar": "missed, with an error in a change of 13% (15% among films), against a bar of 10% and 69% for predicting no change", "least_change_taken_as_resolved": "17%"}}}, "known_limit": "In the comparison with measurements, five of nine films with much La or Zr had a calculated κ of 1.6 to 1.8 times the measured one, though two of LaLuO₃ had a third too little. So a rise in κ that comes from adding either may not be real.", "atoms_in_the_cell": {"Al": 6, "La": 10, "O": 62, "Si": 19}, "density_g_per_cm3": 3.752, "youngs_modulus_gpa": 64.827, "mean_coordination": 4.743, "mean_bond_length_angstrom": 1.99, "formation_energy_ev_per_atom": -3.274, "bulk_modulus_gpa": 58.467, "shear_modulus_gpa": 24.645, "failures": [], "structure_from_the_learned_potential": {"cubic_cell_side_angstrom": 11.071, "positions_angstrom": {"Al": [[7.726, 2.629, 4.859], [1.114, 10.356, 5.17], [0.722, 6.359, 2.423], [2.656, 5.754, 0.012], [9.162, 1.316, 8.809], [7.016, 2.997, 1.868]], "La": [[4.79, 1.319, 4.49], [4.664, 0.383, 0.858], [1.163, 5.471, 6.163], [5.421, 5.499, 6.585], [3.896, 3.397, 9.508], [8.495, 0.17, 1.003], [1.822, 8.922, 0.129], [3.231, 10.862, 8.374], [0.314, 2.741, 3.423], [7.088, 9.1, 7.366]], "O": [[10.083, 0.654, 10.155], [3.668, 7.989, 3.468], [2.695, 10.318, 4.486], [5.987, 4.338, 9.798], [5.537, 7.744, 8.5], [9.222, 10.851, 3.081], [8.358, 8.571, 1.247], [0.189, 1.661, 1.218], [6.878, 1.502, 5.906], [7.774, 0.398, 8.198], [1.292, 10.157, 6.898], [0.943, 7.514, 6.806], [3.7, 6.831, 10.228], [11.044, 4.802, 2.007], [6.751, 1.598, 0.846], [7.714, 4.329, 5.287], [8.728, 3.522, 1.772], [1.899, 8.818, 8.925], [3.334, 1.654, 6.709], [10.189, 4.263, 10.697], [8.466, 6.422, 3.976], [6.126, 2.529, 8.108], [5.858, 4.251, 1.715], [1.82, 6.73, 1.132], [9.371, 6.011, 6.474], [4.667, 3.551, 5.509], [10.658, 4.527, 8.221], [9.289, 6.662, 8.974], [1.612, 5.014, 9.864], [3.905, 5.317, 3.047], [1.992, 3.396, 5.117], [6.823, 2.271, 3.454], [4.242, 9.408, 10.238], [3.418, 4.323, 0.68], [8.307, 2.635, 9.589], [9.247, 10.82, 5.792], [2.926, 9.942, 1.851], [5.484, 10.919, 7.31], [3.973, 2.54, 2.543], [10.326, 8.16, 10.78], [10.412, 4.671, 4.607], [8.1, 8.966, 9.403], [9.422, 2.213, 4.865], [0.449, 0.938, 5.134], [10.937, 9.352, 4.499], [8.985, 6.082, 0.926], [3.585, 6.28, 5.513], [6.429, 10.013, 1.117], [4.123, 1.273, 9.874], [10.401, 8.987, 8.255], [7.861, 4.639, 8.044], [8.197, 8.916, 4.636], [4.947, 10.428, 3.337], [0.853, 2.549, 9.749], [1.598, 0.14, 10.488], [6.473, 7.302, 5.531], [6.514, 7.802, 2.821], [10.679, 7.678, 2.223], [1.638, 6.314, 3.885], [3.073, 4.268, 7.404], [5.978, 7.619, 0.168], [10.114, 1.666, 7.405]], "Si": [[7.351, 7.593, 4.197], [3.556, 9.604, 3.304], [6.525, 1.091, 7.426], [0.459, 1.245, 10.752], [9.589, 7.566, 1.082], [9.278, 5.418, 7.98], [10.085, 1.143, 5.904], [0.319, 4.088, 9.663], [9.684, 4.625, 1.11], [6.707, 8.453, 1.334], [9.497, 8.23, 9.352], [0.865, 8.809, 7.699], [4.31, 4.074, 2.059], [3.212, 3.177, 6.181], [8.996, 5.297, 5.017], [3.274, 6.497, 3.95], [9.449, 9.949, 4.382], [7.114, 3.531, 9.035], [4.901, 7.911, 10.006]]}}, "structure_relaxed_by_dft": {"cubic_cell_side_angstrom": 11.084, "positions_angstrom": {"Al": [[7.742, 2.641, 4.873], [1.115, 10.373, 5.181], [0.717, 6.338, 2.437], [2.669, 5.764, 0.027], [9.147, 1.358, 8.852], [7.043, 2.993, 1.866]], "La": [[4.829, 1.317, 4.472], [4.652, 0.375, 0.833], [1.146, 5.459, 6.134], [5.458, 5.461, 6.544], [3.846, 3.413, 9.474], [8.478, 0.151, 1.005], [1.85, 8.898, 0.122], [3.216, 10.879, 8.385], [0.285, 2.712, 3.413], [7.089, 9.112, 7.428]], "O": [[10.07, 0.715, 10.207], [3.663, 7.997, 3.456], [2.688, 10.328, 4.482], [5.921, 4.43, 9.685], [5.548, 7.795, 8.545], [9.251, 10.902, 3.083], [8.362, 8.552, 1.28], [0.278, 1.696, 1.218], [6.885, 1.53, 5.921], [7.774, 0.423, 8.227], [1.294, 10.135, 6.901], [0.925, 7.48, 6.847], [3.678, 6.886, 10.278], [11.075, 4.778, 1.999], [6.748, 1.596, 0.848], [7.721, 4.35, 5.274], [8.763, 3.488, 1.768], [1.943, 8.812, 8.925], [3.311, 1.629, 6.711], [10.213, 4.245, 10.701], [8.486, 6.449, 3.969], [6.106, 2.536, 8.115], [5.909, 4.267, 1.696], [1.811, 6.722, 1.146], [9.397, 6.018, 6.467], [4.653, 3.528, 5.525], [10.683, 4.551, 8.229], [9.274, 6.684, 8.972], [1.63, 5.016, 9.887], [3.939, 5.327, 3.028], [1.991, 3.369, 5.067], [6.849, 2.282, 3.459], [4.257, 9.449, 10.277], [3.458, 4.334, 0.659], [8.262, 2.673, 9.615], [9.257, 10.84, 5.81], [2.922, 9.966, 1.849], [5.48, 10.94, 7.314], [4.028, 2.547, 2.526], [10.345, 8.137, 10.823], [10.418, 4.681, 4.575], [8.136, 9.01, 9.464], [9.433, 2.232, 4.913], [0.446, 0.938, 5.167], [10.949, 9.378, 4.493], [9.001, 6.056, 0.934], [3.622, 6.275, 5.501], [6.433, 10.015, 1.137], [4.076, 1.302, 9.886], [10.44, 8.995, 8.308], [7.886, 4.638, 8.025], [8.206, 8.954, 4.612], [4.952, 10.43, 3.344], [0.872, 2.549, 9.737], [1.568, 0.107, 10.471], [6.527, 7.307, 5.565], [6.497, 7.808, 2.852], [10.678, 7.649, 2.263], [1.658, 6.296, 3.882], [2.99, 4.238, 7.384], [5.974, 7.623, 0.193], [10.124, 1.676, 7.452]], "Si": [[7.372, 7.617, 4.209], [3.552, 9.614, 3.305], [6.525, 1.1, 7.436], [0.472, 1.254, 10.758], [9.597, 7.545, 1.111], [9.297, 5.436, 7.979], [10.098, 1.153, 5.945], [0.334, 4.093, 9.665], [9.712, 4.6, 1.106], [6.709, 8.452, 1.361], [9.519, 8.241, 9.392], [0.878, 8.791, 7.721], [4.355, 4.085, 2.037], [3.179, 3.147, 6.168], [9.011, 5.317, 5.007], [3.291, 6.496, 3.939], [9.462, 9.986, 4.385], [7.083, 3.569, 9.022], [4.902, 7.939, 10.048]]}}, "run_times": ["melt and quench on the learned potential PET-MAD-S 1.6 (with VASP's single points, to correct its pressure), 6 runs (97 to 102 atoms): 3,463 to 6,488 s each on 4 vCPUs (AMD EPYC, Intel Xeon).", "r²SCAN+rVV10 relaxation in VASP, 6 runs (97 to 102 atoms): 310 to 800 s each on 16 vCPUs (AMD EPYC, Intel Xeon).", "r²SCAN response to a field in VASP, 4 runs (97 to 102 atoms): 1,898 to 2,755 s each on 16 vCPUs (AMD EPYC).", "r²SCAN+rVV10 force constants in VASP, 4 runs (97 to 102 atoms): 748 to 3,072 s each on 16 vCPUs (AMD EPYC).", "r²SCAN+rVV10 elastic constants in VASP, 6 runs (97 to 102 atoms): 882 to 1,402 s each on 16 vCPUs (AMD EPYC, Intel Xeon).", "HSE06 levels in VASP, 4 runs (97 to 102 atoms): 258 to 452 s each on 16 vCPUs (AMD EPYC).", "r²SCAN optical spectrum in VASP, 4 runs (97 to 102 atoms): 497 to 1,113 s each on 16 vCPUs (AMD EPYC, Intel Xeon).", "a step, with no result: 6,553 s on 16 vCPUs (AMD EPYC)."]}